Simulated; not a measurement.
{"formula": "BaNd2Ti3O10", "space_group": "P2_1/m", "property": "cell", "units": {"volume": "Å³ per atom", "a": "Å", "b": "Å", "c": "Å", "β": "degrees"}, "notes": ["A calculated cell leaves out zero-point and thermal expansion, unless its method names them.", "The starting structure is a calculated one from the Materials Project, with 64 atoms in the primitive cell.", "Our PAW files hold the 4f electrons of Nd in the core, as those of a trivalent ion, so its 4f moments and levels are left out unless a method treats that shell by name.", "A method without structure_from relaxed the crystal itself. Its time sums all of its runs on this crystal, with any search of magnetic orders. A method with structure_from starts from that ground state, whose runs its time leaves out, and so does one with relaxed_again_from, which then relaxes the crystal by its own method. Runs on elements and free atoms, which many crystals share, are mostly left out too. Machines differ, so like runs' times can differ severalfold. K-points are counted before symmetry."], "caution": "Some of these results are doubtful; see the notes after them.", "calculated": {"the local density approximation": [{"method": "LDA", "program": "dft", "caution": "Some of these results are doubtful; see the notes after them.", "values": {"volume": 12.52, "a": 7.598, "b": 7.509, "c": 14.162, "β": 97.53}, "vCPU_hours": 1.8, "longest_run": "LDA relaxation (64 atoms, 12 k-points, 17 steps): 3.2 min on 16 vCPUs (AMD EPYC)"}], "GGAs": [{"method": "BLYP", "program": "dft", "values": {"volume": 13.84, "a": 7.837, "b": 7.729, "c": 14.754, "β": 97.53}, "vCPU_hours": 1.5, "longest_run": "BLYP relaxation (64 atoms, 12 k-points, 11 steps): 3.0 min on 16 vCPUs (Intel Xeon)"}, {"method": "PBE", "program": "dft", "values": {"volume": 13.38, "a": 7.77, "b": 7.66, "c": 14.515, "β": 97.57}, "vCPU_hours": 1.7, "longest_run": "PBE relaxation (64 atoms, 12 k-points, 9 steps): 2.4 min on 16 vCPUs (Intel Xeon)"}, {"method": "PBEsol", "program": "dft", "caution": "Some of these results are doubtful; see the notes after them.", "values": {"volume": 12.91, "a": 7.663, "b": 7.583, "c": 14.347, "β": 97.62}, "vCPU_hours": 2.9, "longest_run": "PBEsol relaxation (64 atoms, 12 k-points, 24 steps): 6.2 min on 16 vCPUs (Intel Xeon)"}, {"method": "revPBE", "program": "dft", "values": {"volume": 13.68, "a": 7.815, "b": 7.703, "c": 14.668, "β": 97.53}, "vCPU_hours": 1.6, "longest_run": "revPBE relaxation (64 atoms, 12 k-points, 12 steps): 1.8 min on 16 vCPUs (AMD EPYC)"}, {"method": "RPBE", "program": "dft", "values": {"volume": 13.79, "a": 7.833, "b": 7.72, "c": 14.721, "β": 97.52}, "vCPU_hours": 1.5, "longest_run": "RPBE relaxation (64 atoms, 12 k-points, 11 steps): 2.3 min on 16 vCPUs (AMD EPYC)"}], "GGAs with dispersion forces": [{"method": "PBE+D3", "program": "dft", "values": {"volume": 13.07, "a": 7.723, "b": 7.618, "c": 14.345, "β": 97.64}, "vCPU_hours": 1.5, "longest_run": "PBE+D3 relaxation (64 atoms, 12 k-points, 14 steps): 2.0 min on 16 vCPUs (AMD EPYC)"}, {"method": "revPBE+D3", "program": "dft", "values": {"volume": 13.08, "a": 7.727, "b": 7.622, "c": 14.346, "β": 97.66}, "vCPU_hours": 2.2, "longest_run": "revPBE+D3 relaxation (64 atoms, 12 k-points, 12 steps): 3.5 min on 16 vCPUs (Intel Xeon)"}], "meta-GGAs": [{"method": "r²SCAN", "program": "dft", "caution": "Some of these results are doubtful; see the notes after them.", "values": {"volume": 13.15, "a": 7.693, "b": 7.621, "c": 14.477, "β": 97.6}, "vCPU_hours": 0.99, "longest_run": "r²SCAN single point (64 atoms, 48 k-points): 68 s on 16 vCPUs (Intel Xeon)"}, {"method": "r²SCAN+D3", "program": "dft", "caution": "Some of these results are doubtful; see the notes after them.", "values": {"volume": 13.01, "a": 7.675, "b": 7.602, "c": 14.395, "β": 97.58}, "vCPU_hours": 1.3, "longest_run": "r²SCAN+D3 relaxation (64 atoms, 12 k-points, 9 steps): 77 s on 16 vCPUs (Intel Xeon)"}, {"method": "r²SCAN+D4", "program": "dft", "caution": "Some of these results are doubtful; see the notes after them.", "values": {"volume": 13.05, "a": 7.678, "b": 7.606, "c": 14.433, "β": 97.59}, "vCPU_hours": 0.72, "longest_run": "r²SCAN+D4 single point (64 atoms, 48 k-points): 42 s on 16 vCPUs (Intel Xeon)"}, {"method": "r²SCAN+rVV10", "program": "dft", "caution": "Some of these results are doubtful; see the notes after them.", "values": {"volume": 13.01, "a": 7.676, "b": 7.603, "c": 14.385, "β": 97.56}, "vCPU_hours": 0.83, "longest_run": "r²SCAN+rVV10 single point with band energies (64 atoms, 12 k-points, bands at 59 k-points): 60 s on 16 vCPUs (Intel Xeon)"}], "hybrid functionals": [{"method": "B3LYP", "program": "dft", "caution": "Some of these results are doubtful; see the notes after them.", "values": {"volume": 13.5, "a": 7.721, "b": 7.652, "c": 14.758, "β": 97.71}, "vCPU_hours": 24, "longest_run": "B3LYP relaxation (64 atoms, 8 k-points, 13 steps): 36 min on 32 vCPUs (AMD EPYC)"}, {"method": "HSE06", "program": "dft", "caution": "Some of these results are doubtful; see the notes after them.", "values": {"volume": 13.07, "a": 7.67, "b": 7.594, "c": 14.492, "β": 97.64}, "vCPU_hours": 30, "longest_run": "HSE06 relaxation (64 atoms, 8 k-points, 12 steps): 41 min on 32 vCPUs (AMD EPYC)"}, {"method": "HSE06+D3", "program": "dft", "caution": "Some of these results are doubtful; see the notes after them.", "values": {"volume": 12.69, "a": 7.616, "b": 7.542, "c": 14.259, "β": 97.55}, "vCPU_hours": 19, "longest_run": "HSE06+D3 relaxation (64 atoms, 8 k-points, 10 steps): 30 min on 32 vCPUs (AMD EPYC)"}, {"method": "HSEsol", "program": "dft", "caution": "Some of these results are doubtful; see the notes after them.", "values": {"volume": 12.72, "a": 7.621, "b": 7.536, "c": 14.301, "β": 97.54}, "vCPU_hours": 22, "longest_run": "HSEsol relaxation (64 atoms, 8 k-points, 12 steps): 31 min on 32 vCPUs (AMD EPYC)"}, {"method": "PBE0", "program": "dft", "caution": "Some of these results are doubtful; see the notes after them.", "values": {"volume": 13.07, "a": 7.671, "b": 7.594, "c": 14.484, "β": 97.62}, "vCPU_hours": 46, "longest_run": "PBE0 relaxation (64 atoms, 8 k-points, 9 steps): 75 min on 32 vCPUs (Intel Xeon)"}, {"method": "r²SCAN0", "program": "dft", "caution": "Some of these results are doubtful; see the notes after them.", "values": {"volume": 12.93, "a": 7.652, "b": 7.574, "c": 14.407, "β": 97.54}, "vCPU_hours": 41, "longest_run": "r²SCAN0 relaxation (64 atoms, 8 k-points, 12 steps): 66 min on 32 vCPUs (AMD EPYC)"}, {"method": "r²SCANh", "program": "dft", "caution": "Some of these results are doubtful; see the notes after them.", "values": {"volume": 13.06, "a": 7.676, "b": 7.602, "c": 14.448, "β": 97.58}, "vCPU_hours": 41, "longest_run": "r²SCANh relaxation (64 atoms, 8 k-points, 10 steps): 63 min on 32 vCPUs (Intel Xeon)"}]}, "notes_on_the_results": {"notes_on_several_methods": [{"methods": ["LDA", "PBEsol", "r²SCAN", "r²SCAN+D3", "r²SCAN+D4", "r²SCAN+rVV10", "B3LYP", "HSE06", "HSE06+D3", "HSEsol", "PBE0", "r²SCAN0", "r²SCANh"], "note": "Its relaxation moved far from the starting structure, so its bonding may differ from the real crystal's."}]}}